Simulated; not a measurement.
{"formula": "Ca4AsNSe", "space_group": "I4mm", "property": "lattice thermal conductivity", "of": {"temperature_K": 300}, "method": {"name": "the phonons' Boltzmann equation with three-phonon, four-phonon and isotope scattering, and wave-like tunnelling between branches, on forces from r²SCAN", "program": "The DFT code, phono3py 4.13 and FourPhonon 1.3, with our own scripts for the force constants", "known_error": "In our test of r²SCAN near 300 K on 7 crystals with such strongly damped phonons, it was typically a factor of 1.4 from the measured value, and mostly too low."}, "notes": ["The crystal is taken as perfectly ordered, and any mixing of its elements on one kind of site, as in a solid solution, would usually lower the conductivity, and greatly if their masses differ widely.", "The conductivity is a mean over directions, for the perfect lattice as it is at 0 K, whether or not that survives to this temperature.", "The force constants were fitted to the forces in 148 randomly displaced supercells, with Born charges found by perturbation theory with r²SCAN.", "The strongest bonds set the cubic forces' share, which says little of a loosely held atom.", "The carriers' medians are weighted by the heat that each mode carries, and that of the free path needn't be the product of the other two. These medians follow whichever modes still carry the heat, so more scattering can raise them.", "Branches are counted from the lowest at each wavevector.", "The phonons' mesh has 1,690 wavevectors, and a listed mode's share of the heat is that of all its equivalent wavevectors together. The modes nearest Γ also stand for the longer waves that the mesh misses, so their shares, and those of the lowest frequencies, depend on the mesh. The four-phonon rates are sampled at random, so the lifetime and share of a mode that is scattered mostly that way can be far off.", "Tunnelling between branches is in the conductivity, and is left out of the shares of the heat and of the medians.", "An element's sites are numbered in the order in which the structure lists them.", "Wavevectors q are in the reciprocal axes of the conventional cell.", "The remaining notes are on the crystal's structure and ground state.", "The gap in r²SCAN is typically 20 to 30% too narrow, by our tests."], "caution": "Some of these results are doubtful; see the notes after them.", "structure": {"cell": {"a": 4.637, "c": 15.121}, "sites": [["Ca", "2a", 0, 0, 0], ["Ca", "2a", 0, 0, 0.3279], ["Ca", "4b", 0, 0.5, 0.1597], ["As", "2a", 0, 0, 0.5237], ["N", "2a", 0, 0, 0.1725], ["Se", "2a", 0, 0, 0.8047]], "relaxed_in": "r²SCAN", "starting_structure": "a calculated one from the Alexandria database"}, "values": {"conductivity_W_per_m_K": 2.2, "conductivity_by_axis_W_per_m_K": {"a": 2.4, "b": 2.4, "c": 1.8}, "isotopically_pure_conductivity_W_per_m_K": 2.2, "conductivity_in_100_nm_grains_W_per_m_K": 1.7, "conductivity_by_axis_within_one_100_nm_grain_W_per_m_K": {"a": 1.9, "b": 1.9, "c": 1.2}, "frequency_below_which_heat_is_carried_in_100_nm_grains_cm-1": {"50%": 73, "90%": 450}, "percent_of_heat_by_the_lowest_three_branches_in_100_nm_grains": 52, "lattice_thermal_diffusivity_mm2_per_s": 1.4, "isochoric_heat_capacity_MJ_per_m3_K": 1.63, "heat_carriers": {"median_free_path_nm": 18, "median_speed_km_per_s": 3.0, "median_lifetime_ps": 6.5, "percent_of_heat_capacity_that_carries_half_the_heat": 0.78}, "frequency_below_which_heat_is_carried_cm-1": {"50%": 52, "90%": 361}, "percent_of_heat_by_frequency_cm-1": {"0 to 50": 49, "50 to 100": 17, "100 to 150": 6, "150 to 200": 5, "200 to 250": 5, "250 to 300": 3, "300 to 350": 4, "350 to 400": 3, "400 to 450": 1, "450 to 500": 6, "over 500": 2}, "percent_of_heat_by_branch": {"1": 17, "2": 28, "3": 19, "4": 1, "5": 1, "6": 1, "7 to 21": 33}, "modes_that_carry_the_most_heat": [{"branch": 3, "at": "q = (1/13, 0, 1/5)", "equivalent_wavevectors": 8, "frequency_cm-1": 40, "speed_km_per_s": 5.4, "lifetime_ps": 19, "percent_of_heat": 5.5}, {"branch": 3, "at": "q = (1/13, 0, 0)", "equivalent_wavevectors": 4, "frequency_cm-1": 33, "speed_km_per_s": 5.7, "lifetime_ps": 22, "percent_of_heat": 4.3}, {"branch": 2, "at": "q = (1/13, 0, 0)", "equivalent_wavevectors": 4, "frequency_cm-1": 18, "speed_km_per_s": 3.3, "lifetime_ps": 58, "percent_of_heat": 3.8}, {"branch": 2, "at": "q = (0, 0, 1/5)", "equivalent_wavevectors": 2, "frequency_cm-1": 14, "speed_km_per_s": 3.2, "lifetime_ps": 120, "percent_of_heat": 2.6}, {"branch": 1, "at": "q = (0, 0, 1/5)", "equivalent_wavevectors": 2, "frequency_cm-1": 14, "speed_km_per_s": 3.2, "lifetime_ps": 120, "percent_of_heat": 2.6}, {"branch": 3, "at": "q = (0, 0, 1/5)", "equivalent_wavevectors": 2, "frequency_cm-1": 26, "speed_km_per_s": 6.0, "lifetime_ps": 32, "percent_of_heat": 2.5}, {"branch": 2, "at": "q = (1/13, 1/13, 1/5)", "equivalent_wavevectors": 8, "frequency_cm-1": 34, "speed_km_per_s": 3.6, "lifetime_ps": 22, "percent_of_heat": 2.5}, {"branch": 2, "at": "q = (1/13, 0, 1/5)", "equivalent_wavevectors": 8, "frequency_cm-1": 25, "speed_km_per_s": 3.5, "lifetime_ps": 17, "percent_of_heat": 2.0}], "heat_capacity_weighted_anharmonic_linewidth_percent_of_frequency": 4.9, "that_linewidth_without_four_phonon_scattering_percent": 2.9, "cubic_forces_at_classical_thermal_displacements_percent_of_harmonic": 16, "four_phonon_percent_of_heat_carrying_phonons_scattering": 17, "tunnelling_percent_of_conductivity": 11}, "ground_state": {"method": "r²SCAN", "program": "dft", "energy_above_hull_meV_per_atom": 34, "magnetic_order": "none"}, "notes_on_the_results": {"notes": ["The conductivity would be 29% higher without four-phonon scattering, and 1% lower in the relaxation-time approximation.", "Our own correction for the longest sound waves, which phono3py's mesh samples poorly, gives 11% of the conductivity.", "The grains' walls are taken to scatter every phonon. The conductivity in grains includes 0.24 W/(m K) of tunnelling, which was calculated again with the walls' scattering added to the modes' widths. The values by axis within one grain include tunnelling.", "Tunnelling isn't calculated again for the mean values without four-phonon scattering and with one isotope of each element, but is held at 0.24 W/(m K).", "By the fitted force constants, the lowest optical mode at Γ is 83 cm⁻¹, moving the atoms mostly perpendicular to c, with 62% of its kinetic energy on Se and 37% on Ca (30% on Ca2); and the lowest mode of the waves that double the cell, at q = (1/2, 1/2, 0), is 33 cm⁻¹, with 89% of its kinetic energy on Ca (36% on Ca2 and 29% on Ca1). Under 40 cm⁻¹ the fit can be off by tens of cm⁻¹, and can hide a weak instability. A mode can be low because its atoms are heavy, so these shares needn't show which atom is held most loosely.", "At 300 K its phonons are strongly damped. Heat then also shifts their frequencies, which is left out, and can change the value by a third or more.", "A separate calculation of its harmonic spectrum, by frozen waves, found no imaginary mode at its own wavevectors."]}, "run_times": {"this_property": ["Drawing of randomly displaced supercells: 2 s on 4 vCPUs (AMD EPYC).", "r²SCAN single point, 136 runs: from 13 s (21 atoms, 12 k-points) to 37 s (35 atoms, 8 k-points) on 4 vCPUs (AMD EPYC), summing to 52 min.", "r²SCAN single point, 16 runs: from 7 s (35 atoms, 12 k-points) to 30 s (35 atoms, 3×3×3 k-mesh) on 16 vCPUs (AMD EPYC), summing to 4.1 min.", "r²SCAN DFPT permittivity and Born charges with their ground state (7 atoms, 100 k-points, further k-points of its own for the field's response): 41 s on 4 vCPUs (AMD EPYC).", "phono3py and FourPhonon, phonon Boltzmann transport with three-phonon scattering and randomly sampled four-phonon processes, after a fit of force constants to given forces (7 atoms, 1,690 three-phonon q-points): 4.4 min on 16 vCPUs (AMD EPYC).", "Together these used 5.7 vCPU-hours."]}}